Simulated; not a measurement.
{"formula": "CaRh6Sb3As", "space_group": "P-6m2", "property": "electric field gradients and quadrupole couplings", "method": {"name": "r²SCAN", "program": "dft", "known_error": "In our tests on 74 crystals, 83 quadrupole couplings of various elements lay typically 10% from the measured ones, and within 25% four times in five, though small ones can be far off."}, "notes": ["The gradients are for atoms at rest. Vzz is the tensor's principal value of largest size. A coupling is the size of eQVzz/h, for the isotope's tabulated quadrupole moment Q (Stone, IAEA, INDC(NDS)-0833, 2021). A site's number counts its element's sites in the structure's order.", "Spin–orbit coupling is left out, which can move the gradients at and beside Sb. In our tests it moved some heavy elements' by next to nothing, and Bi's in Bi₂Se₃ by over half."], "caution": "Some of these results are doubtful; see the notes after them.", "structure": {"cell": {"a": 7.503, "c": 3.925}, "sites": [["Ca", "1a", 0, 0, 0], ["Rh", "3j", 0.529, 0.471, 0], ["Rh", "3k", 0.207, 0.793, 0.5], ["Sb", "3k", 0.8114, 0.1886, 0.5], ["As", "1c", "1/3", "2/3", 0]], "relaxed_in": "r²SCAN", "starting_structure": "a calculated one from the Open Quantum Materials Database"}, "values": {"sites": {"Ca": {"Vzz_1e21_V_per_m2": -0.76, "asymmetry": 0.0, "isotope": "43Ca", "quadrupole_coupling_size_MHz": 0.75, "highest_NQR_line_MHz": 0.161}, "Rh1": {"Vzz_1e21_V_per_m2": 0.44, "asymmetry": 0.91}, "Rh2": {"Vzz_1e21_V_per_m2": -2.68, "asymmetry": 0.68}, "Sb": {"Vzz_1e21_V_per_m2": 11.4, "asymmetry": 0.99, "isotope": "121Sb", "quadrupole_coupling_size_MHz": 150, "highest_NQR_line_MHz": 39.8}, "As": {"Vzz_1e21_V_per_m2": -2.17, "asymmetry": 0.0, "Vzz_axis": "along c", "isotope": "75As", "quadrupole_coupling_size_MHz": 16.3, "highest_NQR_line_MHz": 8.17}}}, "ground_state": {"method": "r²SCAN", "program": "dft", "energy_above_hull_meV_per_atom": 23, "magnetic_order": "none"}, "notes_on_the_results": {"notes": ["By Löwdin's projections, As's p orbital along the axis of Vzz holds 1.16 electrons, and the two across it 1.14 each on average. These counts move charge from anions to cations, so they compare only between sites with like neighbours, and to about 0.03 electron. In our tests an imbalance of under 0.2 electron followed the gradient poorly.", "At Ca, Rh1, Rh2 and Sb, a coarser mesh of k-points may change the gradient by up to a quarter, or by 0.04 × 10²¹ V/m² where it is small.", "Where the asymmetry is near 1, Vzz's sign and axis say little."]}, "run_times": {"this_property": ["r²SCAN single point with electric field gradients (11 atoms, 1,296 k-points): 20 s on 16 vCPUs (AMD EPYC).", "r²SCAN single point with electric field gradients (11 atoms, 637 k-points): 33 s on 4 vCPUs (AMD EPYC).", "r²SCAN single point (11 atoms, 637 k-points): 48 s on 4 vCPUs (AMD EPYC).", "Together these used 11 vCPU-minutes."]}}